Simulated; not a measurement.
{"formula": "Mn7SbO8(AsO4)", "space_group": "Imma", "property": "band gap", "method": {"name": "HSE06, without phonons or spin–orbit coupling, but for the values that name the coupling", "program": "dft", "known_error": "In our tests on eight chalcogenides of divalent manganese, HSE06 missed the measured gap by 0.3 eV on average, and was about 1 eV too narrow in the one oxide."}, "notes": ["The least direct gap is taken within one spin.", "That is with the moments along c, and is only an estimate, since a magnet's band edges may be other states in the two methods.", "Coordinates of k are in the reciprocal axes of the conventional cell.", "The remaining notes are on the crystal's structure and ground state.", "A non-collinear magnetic order, of which none was calculated, may be lower.", "r²SCAN+U can choose the wrong magnetic order, or give one to a crystal that really has none."], "caution": "The crystal's structure or ground state is in some doubt; see the notes after the results.", "values": {"band_gap_eV": 2.08, "gap_type": "between opposite spins", "valence_top_at": "zone-boundary point k = (0, 0.5, 0.5)", "conduction_bottom_at": "Γ", "least_direct_gap_eV": 2.09, "least_direct_gap_at": "Γ", "band_gap_with_spin_orbit_eV": 2.08, "sizes_of_the_largest_moments_within_atomic_spheres_μB": {"Mn": 4.23}}, "structure": {"cell": {"a": 6.143, "b": 18.97, "c": 8.797}, "sites": [["Mn", "4c", 0.25, 0.25, 0.25], ["Mn", "8g", 0.25, 0.0935, 0.25], ["Mn", "8h", 0, 0.0736, 0.631], ["Mn", "8h", 0, 0.1664, 0.9749], ["Sb", "4a", 0, 0, 0], ["As", "4e", 0, 0.25, 0.6206], ["O", "8h", 0, 0.0103, 0.225], ["O", "8h", 0, 0.1715, 0.2163], ["O", "8h", 0, 0.1763, 0.7302], ["O", "8i", 0.23, 0.25, 0.5118], ["O", "16j", 0.2223, 0.077, 0.9949]], "relaxed_in": "r²SCAN+U (U = 1.7 eV on Mn)", "starting_structure": "a measured one from the Crystallography Open Database"}, "ground_state": {"method": "r²SCAN+U", "program": "dft", "energy_above_hull_meV_per_atom": 0, "band_gap_eV": 1.12, "band_gap_with_spin_orbit_eV": 1.12, "magnetic_order": "ferrimagnetic", "kind_of_order_is_decided_in_this_method": false}, "notes_on_the_results": {"notes": ["The valence top is in the minority spin, and the conduction bottom in the other.", "Spin–orbit coupling doesn't change the gap in r²SCAN+U on this structure, and so is taken not to change HSE06's.", "The remaining notes are on the crystal's structure and ground state.", "The magnetic order is undecided, since the lowest states are too close to rank with confidence.", "The gap depends on the order: in r²SCAN+U and on the same k-points, another state, with opposed spins and no net moment, has a gap that is 0.51 eV narrower.", "In its magnetic order, a distortion shifts atoms by up to 0.01 Å, which is averaged out in the structure that is given."]}, "run_times": {"this_property": ["HSE06 single point with band energies (42 atoms, 16 k-points, bands at 3 k-points, spin-polarised): 93 s on 32 vCPUs (AMD EPYC)."]}}